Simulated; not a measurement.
{"title": "Br₂ breaking its Br–Br bond, on bare AlN(10-10)", "sort": "an etchant's dissociation", "process": "chemical etching, by neutral molecules or atoms in a vacuum, with no ions, light or solvent", "equation": "the surface + Br₂(g) → Br (on 1 Al and 1 N) + Br (on 1 Al)", "notation": "A star marks an atom that is bound to the rest of the solid, a dot a dangling bond, and (g) one molecule or atom in the gas.", "surface": "bare AlN(10-10).", "molecules": ["Br₂, bromine"], "series": [{"series": "A molecule breaks one of its bonds on a bare surface (the surface: bare AlN(10-10))", "what_changes": "the etchant", "here": "Br₂"}, {"series": "A molecule breaks one of its bonds on a bare surface (the etchant: Br₂)", "what_changes": "the surface and its site", "here": "bare AlN(10-10)"}], "method": {"slab": "The slab was cut from the bulk crystal, with 4 bilayers and a bare, relaxed back. The lowest 2 are held. For this record DFT relaxed all but the 48 held atoms of the slab's 96 (Al₄₈N₄₈), in a periodic cell of 10.56 by 9.95 Å at 118° (0.93 nm²) that is 25 Å high. The cell's sides and the held atoms' places were set beforehand, with our DFT code, another plane-wave PAW code.", "dft": "Plane-wave PAW DFT in VASP 6.6.1, with a cutoff of 500 eV, the Γ point alone, Gaussian smearing of 0.01 eV and a dipole correction. Each gas is one molecule in a box, at the same cutoff. The PAW datasets are VASP's Al, Br_GW and N_GW_new, whose projectors are applied in real space on slabs. Structures were converged on r²SCAN+rVV10's own forces, to 0.03 eV/Å unless a doubt says otherwise, by our optimiser, in which a learned potential only chooses the next point. Each energy is then a single point from a fresh start, with its total moment held at a whole number. Where a closed shell on a slab had orbitals that polarise easily, or a narrow gap, a start with opposed moments was tried too, and a triplet if that won, if the gap was narrow or, in r²SCAN+rVV10, if one atom had filled and empty levels close together. A molecule with a small gap was tried at other total moments. Other methods began from r²SCAN+rVV10's moments, and on a slab kept an open shell's total. The lowest state is given, and that search can miss a lower one. The values in HSE06-D3(BJ), rev-vdW-DF2 and RPBE are such single points on r²SCAN+rVV10's structures, and not those methods' own minima or saddles. RPBE has no dispersion term, so can put a state that dispersion binds, as it does a large adsorbed molecule, far too high. Short launches in RPBE start each run, seed its spins, and print the charges of r²SCAN+rVV10's orbitals, which they then hold still. Their energies and forces, of which VASP can warn, aren't used. HSE06's exact exchange is on VASP's coarser grid (PRECFOCK = Fast), which by an estimate puts about 1% of such cases off by 0.02 to 0.05 eV, or over 10% of a small value.", "search": "Paths were searched with the potential PET-MAD (PET-MAD-S 1.6, learned from r²SCAN without spin), with D3(BJ) added. From 3 choices of reacting atoms it relaxed 99 poses with the bonds half made, tried to climb from 6 of them to saddles, and drove the bonds from 10 other starts, and found 7 paths, repeats included. 6 of the lowest paths were then tried in DFT. The record gives one that runs downhill from the gas if there is one, and otherwise the lowest, preferring those without side reactions. Each saddle has a negative curvature in DFT, and was followed down on both sides. A lower path, or another reaction altogether, may exist. Any barrier between the gas and the path's start wasn't searched for in DFT. Beside those counts, a second search from 24 new starts, with another learned potential, offered DFT two further paths. The path that is given came from it. The lowest product was sought from poses of the whole gas, and then by 202 relaxations in another learned potential, with the fragments set down at random sites or as in like cases' products. DFT relaxed 3 of the forms that those searches gave. The times that are listed leave out those searches' runs on the potentials.", "zero_point_terms": "They are harmonic, from the vibrations of 10 atoms at and around the reacting bonds, with all the others held. DFT's are from central differences of 0.03 Å, which soften the turning of an X–H, so that a free H₂'s or HF's reads up to about 200i cm⁻¹. "}, "known_errors": ["This sort of step hasn't been checked against measurements. Where 17 saddles from the same search were set against experiments, mostly for small molecules on silicon and metals, r²SCAN+rVV10's energy from the gas was off by 0.38 eV on average (70% of their mean size), and too low in 16. These checks, and any counts of repeated searches, are from calculations in our DFT code, another code. The quickest 26 of 28 steps that were searched afresh in both codes had the same sort of outcome, though in one a search found only a part of the path. Their r²SCAN+rVV10 barriers and other energies differed by a mean 0.018 eV (under 2%), and by at most 0.05 eV but for two reaction energies (0.13 and 0.28 eV), whose searches probably found different products. The other 2 weren't compared.", "In a random 44 steps with a whole barrier, a harder search from another seed moved that by a mean 0.04 eV (3%), and lowered no highest saddle by over 0.05 eV, but in two it found only a barrier 0.3 or 0.5 eV (5 or 48%) higher. Of eight with a partial or stray path, it lowered one by 1.05 eV (75% of those barriers' mean). Of 11 with no barrier, it gave a saddle in one. ", "Energies are electronic ones, extrapolated to no smearing, with no zero-point, thermal or entropy terms and no spin–orbit coupling. They hold for this slab and coverage, and the slab's size wasn't varied for this case.", "The usual search tries only some starts, at nearby pairs of sites, so for a dissociation it can miss a much easier route, such as an attack from another side or by a farther atom."], "doubts": ["Some of these results are doubtful; see the notes after them."], "reacting_bonds": {"mechanism_searched": "One Br–Br bond parts. The halves were drawn towards open atoms of the surface, but are free to end anywhere, or to part further.", "site_and_mechanism": "with Br drawn to Al and Br to N", "bonds_to_break": ["Br97–Br98"], "pairs_that_the_search_drew_together": ["Al85–Br97", "N92–Br98"]}, "outcome": "One saddle was found on the path. The lowest product found is 2 Br (each on 1 Al), which leaves two unpaired electrons on the surface's anions.", "values": [{"quantity": "barrier", "definition": "The energy of the saddle less that of the path's start.", "eV": {"r²SCAN+rVV10": 0.09, "HSE06-D3(BJ)": 0.05, "rev-vdW-DF2": 0.09, "RPBE": 0.2}, "agreement": "The slab's 3 methods with dispersion span 0.04 eV.", "zero_point_term_to_add_eV": {"r²SCAN+rVV10": -0.02}}, {"quantity": "saddle's energy from the gas", "definition": "The energy of the saddle less that of the reactants apart. It's negative where the saddle lies below the gas's level.", "eV": {"r²SCAN+rVV10": -1.5, "HSE06-D3(BJ)": -1.55, "rev-vdW-DF2": -1.49, "RPBE": -0.73}, "agreement": "The slab's 3 methods with dispersion agree on the sign, and span 0.06 eV, or 4% of r²SCAN+rVV10's value. RPBE, without dispersion, has the same sign as r²SCAN+rVV10.", "zero_point_term_to_add_eV": {"r²SCAN+rVV10": 0.0}}, {"quantity": "reverse barrier", "definition": "The energy of the saddle less that of the path's end.", "eV": {"r²SCAN+rVV10": 1.24, "HSE06-D3(BJ)": 1.3, "rev-vdW-DF2": 1.0, "RPBE": 0.97}, "agreement": "The slab's 3 methods with dispersion span 0.30 eV, or 24% of r²SCAN+rVV10's value.", "zero_point_term_to_add_eV": {"r²SCAN+rVV10": 0.01}}, {"quantity": "adsorption energy", "definition": "The energy of the path's start less that of the reactants apart. It's negative where the gas binds, before it reacts. Only places near the reacting sites were searched.", "eV": {"r²SCAN+rVV10": -1.59, "HSE06-D3(BJ)": -1.59, "rev-vdW-DF2": -1.58, "RPBE": -0.94}, "agreement": "The slab's 3 methods with dispersion agree on the sign, and span 0.01 eV, or 1% of r²SCAN+rVV10's value. RPBE, without dispersion, has the same sign as r²SCAN+rVV10.", "zero_point_term_to_add_eV": {"r²SCAN+rVV10": 0.01}}, {"quantity": "reaction energy", "definition": "The energy of the path's end less that of the reactants apart. It's negative where the step releases energy. The product is the minimum in which this path ends, and may not be the lowest.", "eV": {"r²SCAN+rVV10": -2.74, "HSE06-D3(BJ)": -2.85, "rev-vdW-DF2": -2.49, "RPBE": -1.7}, "agreement": "The slab's 3 methods with dispersion agree on the sign, and span 0.36 eV, or 13% of r²SCAN+rVV10's value. RPBE, without dispersion, has the same sign as r²SCAN+rVV10.", "zero_point_term_to_add_eV": {"r²SCAN+rVV10": -0.01}}, {"quantity": "reaction energy to the lowest product found", "definition": "The energy of the same bond's splitting, to the lowest product of a separate search over sites and conformers, which a learned potential proposed and DFT relaxed. No path to that product was calculated. This case's series take this value. In it Br97 is bonded to Al85; Br98 is bonded to Al86.", "eV": {"r²SCAN+rVV10": -3.48, "HSE06-D3(BJ)": -3.36, "rev-vdW-DF2": -2.83, "RPBE": -2.24}, "agreement": "The slab's 3 methods with dispersion agree on the sign, and span 0.65 eV, or 19% of r²SCAN+rVV10's value. RPBE, without dispersion, has the same sign as r²SCAN+rVV10."}], "rate_constants": {"about": "log₁₀ of rates in s⁻¹ over one saddle at one site, by harmonic transition-state theory. Each takes its method's energies, and r²SCAN+rVV10's quantum vibrations of the atoms that the zero-point terms cover, with those under 50 cm⁻¹ raised to that. The spread is that of the methods with dispersion. It isn't the whole error, since tunnelling, other paths, anharmonic motion and the other atoms' entropy are left out. None is given where a barrier is too low for the theory, or from a molecule that the method binds by under 3kT. They haven't been checked against measurements, and aren't rates of growth or etching.", "tables": [{"of": "From the path's start over the saddle. The molecule can desorb instead, so this doesn't rank gases by how readily they react.", "rates": [{"celsius": 25, "log10_per_second": {"r²SCAN+rVV10": 11.0, "HSE06-D3(BJ)": null, "rev-vdW-DF2": 11.0, "RPBE": 9.1}}, {"celsius": 250, "log10_per_second": {"r²SCAN+rVV10": 11.6, "HSE06-D3(BJ)": null, "rev-vdW-DF2": 11.6, "RPBE": 10.5}}, {"celsius": 600, "log10_per_second": {"r²SCAN+rVV10": 11.9, "HSE06-D3(BJ)": null, "rev-vdW-DF2": 11.9, "RPBE": 11.2}}]}, {"of": "Backwards from the path's end over the saddle.", "rates": [{"celsius": 25, "log10_per_second": {"r²SCAN+rVV10": -8.9, "HSE06-D3(BJ)": -9.9, "rev-vdW-DF2": -4.9, "RPBE": -4.3}, "spread_in_decades": 5.0}, {"celsius": 250, "log10_per_second": {"r²SCAN+rVV10": 0.2, "HSE06-D3(BJ)": -0.4, "rev-vdW-DF2": 2.5, "RPBE": 2.8}, "spread_in_decades": 2.9}, {"celsius": 600, "log10_per_second": {"r²SCAN+rVV10": 5.0, "HSE06-D3(BJ)": 4.7, "rev-vdW-DF2": 6.4, "RPBE": 6.6}, "spread_in_decades": 1.7}]}]}, "notes": ["In the potential, 2 of the 7 paths that were found reached the product with no saddle."], "states": {"about": "All of these are r²SCAN+rVV10's, unless a key names another method. An atom's number is its place in the cell, and a bonded neighbour is any atom within about 1.3 times the sum of the covalent radii, which at a saddle can be a mere contact. Energies count from the surface before the step, with any arriving gas far away. An imaginary wavenumber is from DFT's curvature along a direction that the optimiser's model gave, so its size is roughly a lower limit. A slab's gap and edges are those of the whole thin slab at its k-points, surface states and underside included, so they aren't the material's own. Where a molecule has no bound empty level, its LUMO is a state of its box. The dipole is the whole cell's, and is positive where its positive end is on top. Bader's charges are from VASP's smooth valence density, in basins that critic2 found, and in tests lay up to 0.23 e from those of our DFT code (about 6% of Si's, and 10% of H's). ", "in_order": [{"state": "the surface before the step", "is": "a minimum", "bonded_neighbours_Å": {"Al85": "N91 1.76, N81 1.83, N79 1.83", "N92": "Al86 1.76, Al75 1.83, Al73 1.83"}, "bader_charges_e": {"Al85": 2.34, "N92": -2.33}, "gap_eV": {"r²SCAN+rVV10": 3.12, "HSE06-D3(BJ)": 3.89}, "band_edges_from_the_vacuum_eV": {"r²SCAN+rVV10": {"highest_filled": -5.85, "lowest_empty": -2.73}, "HSE06-D3(BJ)": {"highest_filled": -6.34, "lowest_empty": -2.45}}, "dipole_e_Å": -0.01}, {"state": "the arriving gas", "is": "a molecule of Br₂", "lengths_Å": {"Br97–Br98": 2.29}, "bonded_neighbours_Å": {"Br97": "Br98 2.29", "Br98": "Br97 2.29"}, "bader_charges_e": {"Br97": 0.0, "Br98": 0.0}, "homo_lumo_gap_eV": {"r²SCAN+rVV10": 2.64, "HSE06-D3(BJ)": 3.7}}, {"state": "the path's start", "is": "a minimum", "energy_eV": -1.59, "lengths_Å": {"Br97–Br98": 2.49, "Al85–Br97": 3.66, "N92–Br98": 2.32}, "bonded_neighbours_Å": {"Al85": "N91 1.78, N81 1.88, N79 1.88, Br98 2.58", "N92": "Al86 1.81, Al73 1.88, Al75 1.88, Br98 2.32", "Br97": "Br98 2.49", "Br98": "N92 2.32, Br97 2.49, Al85 2.58"}, "bader_charges_e": {"Al85": 2.38, "N92": -2.04, "Br97": -0.29, "Br98": -0.11, "sum over the atoms from the gas": -0.4}, "gap_eV": {"r²SCAN+rVV10": 2.31, "HSE06-D3(BJ)": 3.18}, "dipole_e_Å": -0.43, "other_bonds_since_the_reactants": "Al85–Br98 formed"}, {"state": "the saddle", "is": "a saddle", "energy_eV": -1.5, "lengths_Å": {"Br97–Br98": 2.6, "Al85–Br97": 2.97, "N92–Br98": 2.13}, "bonded_neighbours_Å": {"Al85": "N91 1.80, N79 1.91, N81 1.91, Br98 2.60, Br97 2.97", "N92": "Al86 1.82, Al75 1.90, Al73 1.90, Br98 2.13", "Br97": "Br98 2.60, Al85 2.97", "Br98": "N92 2.13, Al85 2.60, Al73 3.02, Br97 2.60"}, "bader_charges_e": {"Al85": 2.38, "N92": -1.94, "Br97": -0.46, "Br98": -0.07, "sum over the atoms from the gas": -0.53}, "gap_eV": {"r²SCAN+rVV10": 2.36, "HSE06-D3(BJ)": 3.24}, "dipole_e_Å": -0.42, "other_bonds_since_the_reactants": "Al73–Br98 formed"}, {"state": "the path's end", "is": "a minimum", "energy_eV": -2.74, "lengths_Å": {"Br97–Br98": 3.42, "Al85–Br97": 2.32, "N92–Br98": 1.96}, "bonded_neighbours_Å": {"Al85": "N91 1.84, N79 1.93, N81 1.93, Br97 2.32", "N92": "Al75 1.92, Al73 1.92, Al86 1.96, Br98 1.96", "Br97": "Al85 2.32", "Br98": "N92 1.96, Al86 2.43"}, "bader_charges_e": {"Al85": 2.39, "N92": -1.62, "Br97": -0.81, "Br98": -0.06, "sum over the atoms from the gas": -0.87}, "gap_eV": {"r²SCAN+rVV10": 2.1, "HSE06-D3(BJ)": 3.13}, "dipole_e_Å": -0.23, "other_bonds_since_the_reactants": "Al86–Br98 formed"}]}, "structures": {"about": "Positions in Å of the reacting groups and the atoms that hold them, with the vacuum along +z. The minima and saddles are r²SCAN+rVV10's. The slab is periodic in its plane, so two bonded atoms may be printed a cell apart.", "the path's start": "Al73 -2.38 4.37 14.05; Al75 0.43 5.87 14.05; N79 -3.23 6.05 14.00; N81 -0.50 7.51 14.00; Al85 -2.18 7.38 14.82; Al86 0.15 3.01 14.67; N91 -3.02 8.96 14.85; N92 -0.69 4.60 14.85; Br97 -2.12 7.41 18.47; Br98 -1.34 5.84 16.70", "the saddle": "Al73 -2.38 4.37 14.04; Al75 0.43 5.87 14.05; N79 -3.21 6.07 14.03; N81 -0.52 7.50 14.04; Al85 -2.21 7.43 14.93; Al86 0.20 2.93 14.66; N91 -3.05 9.01 14.81; N92 -0.66 4.53 14.83; Br97 -2.34 7.58 17.89; Br98 -1.26 5.63 16.55", "the path's end": "Al73 -2.39 4.38 14.07; Al75 0.43 5.89 14.07; N79 -3.19 6.09 14.04; N81 -0.55 7.50 14.04; Al85 -2.25 7.51 14.94; Al86 0.33 2.68 14.69; N91 -3.12 9.13 14.78; N92 -0.59 4.40 14.75; Br97 -1.96 6.93 17.17; Br98 -0.35 3.96 16.64"}, "notes_on_the_results": {"doubts": ["Another proposed path, which might be lower, came to nothing in DFT. It reacted in another way first."]}, "run_times": ["search for the step's paths with the learned potential PET-MAD and D3(BJ) (98 atoms): 1,363 s on 16 vCPUs (AMD EPYC).", "starts for a second search with the learned potential PET-MAD and D3(BJ) (98 atoms): 304 s on 8 vCPUs (AMD EPYC).", "searches for saddles and their ends with a learned potential, and not DFT (98 atoms): 48 s on one shared H100.", "single points on a second search's paths with the learned potential PET-MAD and D3(BJ) (98 atoms): 67 s on 4 vCPUs (AMD EPYC).", "r²SCAN+rVV10 relaxation in VASP, with the learned potential PET-MAD choosing the steps (96 atoms): 227 s on 16 vCPUs (AMD EPYC).", "r²SCAN+rVV10 single point in VASP, after a rough start in RPBE, 10 runs (96 to 98 atoms): 160 to 1,669 s each on 32 vCPUs (AMD EPYC, Intel Xeon).", "r²SCAN+rVV10 relaxation of a molecule in VASP, with the learned potential PET-MAD choosing the steps (2 atoms): 223 s on 8 vCPUs (AMD EPYC).", "r²SCAN+rVV10 single point of a molecule in VASP, after a rough start in RPBE (2 atoms): 199 s on 8 vCPUs (AMD EPYC).", "r²SCAN+rVV10 search for saddles and their ends in VASP, with the learned potential PET-MAD choosing the steps (98 atoms): 10,177 s on 32 vCPUs (AMD EPYC).", "r²SCAN+rVV10 relaxation in VASP, with the learned potential PET-MAD choosing the steps, 6 runs (98 atoms): 154 to 1,145 s each on 32 vCPUs (AMD EPYC, Intel Xeon).", "rev-vdW-DF2 single point in VASP, after a rough start in RPBE, 5 runs (96 to 98 atoms): 147 to 445 s each on 16 vCPUs (AMD EPYC).", "RPBE single point in VASP, after a rough start in RPBE, 5 runs (96 to 98 atoms): 99 to 416 s each on 16 vCPUs (AMD EPYC, Intel Xeon).", "HSE06-D3(BJ) single point in VASP, after a rough start in RPBE, 5 runs (96 to 98 atoms): 317 to 1,161 s each on 32 vCPUs (AMD EPYC, Intel Xeon).", "rev-vdW-DF2 single point of a molecule in VASP, after a rough start in RPBE (2 atoms): 129 s on 8 vCPUs (Intel Xeon).", "RPBE single point of a molecule in VASP, after a rough start in RPBE (2 atoms): 41 s on 8 vCPUs (AMD EPYC).", "HSE06-D3(BJ) single point of a molecule in VASP, after a rough start in RPBE (2 atoms): 54 s on 8 vCPUs (Intel Xeon).", "r²SCAN+rVV10 force constants by finite differences in VASP, 4 runs (96 to 98 atoms): 1,421 to 2,638 s each on 32 vCPUs (AMD EPYC).", "r²SCAN+rVV10 force constants by finite differences in VASP (2 atoms): 281 s on 8 vCPUs (AMD EPYC)."]}